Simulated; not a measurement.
{"formula": "Sc2FeIrGa4", "space_group": "Amm2", "property": "electric field gradients and quadrupole couplings", "method": {"name": "r²SCAN", "program": "dft", "known_error": "These runs use the DFT code's usual PAW data, as the ground state did."}, "notes": ["The gradients are for atoms at rest. Vzz is the tensor's principal value of largest size. A coupling is the size of eQVzz/h, for the isotope's tabulated quadrupole moment Q (Stone, IAEA, INDC(NDS)-0833, 2021). A site's number counts its element's sites in the structure's order.", "Spin–orbit coupling is left out, which can move the gradients at and beside Ir. In our tests it moved some heavy elements' by next to nothing, and Bi's in Bi₂Se₃ by over half.", "The gradients are those of the magnetic state, whose order, uneven filling of the orbitals or slight distortion can give a site a gradient or an asymmetry that the structure's symmetry forbids. Where it makes a site's atoms differ, the largest is given. An NQR line leaves out the hyperfine field of that order, which would split it.", "The remaining notes are on the crystal's structure and ground state.", "r²SCAN puts the magnetic metals Cr, Fe and Co too low in energy beside many of their compounds, so one that has been made can seem unstable, most of all where that element is among its competing phases.", "r²SCAN can give a metal moments that are too large, or that the real one lacks, and can choose the wrong order."], "caution": "Some of these results are doubtful; see the notes after them.", "values": {"sites": {"Sc1": {"Vzz_1e21_V_per_m2": 1.59, "asymmetry": 0.35, "isotope": "45Sc", "quadrupole_coupling_size_MHz": 8.47, "highest_NQR_line_MHz": 1.79}, "Sc2": {"Vzz_1e21_V_per_m2": -3.47, "asymmetry": 0.49, "isotope": "45Sc", "quadrupole_coupling_size_MHz": 18.5, "highest_NQR_line_MHz": 3.86}, "Fe": {"Vzz_1e21_V_per_m2": 6.01, "asymmetry": 0.36}, "Ir": {"Vzz_1e21_V_per_m2": 15.0, "asymmetry": 0.03, "Vzz_axis": "along a", "isotope": "191Ir", "quadrupole_coupling_size_MHz": 297, "highest_NQR_line_MHz": 148}, "Ga1": {"Vzz_1e21_V_per_m2": 3.92, "asymmetry": 0.02, "isotope": "69Ga", "quadrupole_coupling_size_MHz": 16.2, "highest_NQR_line_MHz": 8.1}, "Ga2": {"Vzz_1e21_V_per_m2": 5.62, "asymmetry": 0.27, "isotope": "69Ga", "quadrupole_coupling_size_MHz": 23.2, "highest_NQR_line_MHz": 11.8}}}, "structure": {"cell": {"a": 6.449, "b": 4.126, "c": 9.852}, "sites": [["Sc", "2a", 0, 0, 0], ["Sc", "2b", 0.5, 0, 0.1636], ["Fe", "2a", 0, 0, 0.2898], ["Ir", "2b", 0.5, 0, 0.8783], ["Ga", "4c", 0.1957, 0, 0.7128], ["Ga", "4c", 0.2968, 0, 0.4536]], "relaxed_in": "r²SCAN", "starting_structure": "a calculated one from the Open Quantum Materials Database"}, "ground_state": {"method": "r²SCAN", "program": "dft", "energy_above_hull_meV_per_atom": 104, "magnetic_order": "antiferromagnetic"}, "notes_on_the_results": {"notes": ["By Löwdin's projections in the DFT code, Ir's d orbitals hold 8.13 electrons, and dxy + dx²−y² − (dxz + dyz)/2 − dz² is +0.07, with z along the axis of Vzz. These counts move charge from anions to cations, so they compare only between sites with like neighbours, and to about 0.03 electron. A positive imbalance makes Vzz more positive, but uneven p orbitals, which aren't counted, often outweigh it.", "The gradient at Ir is less sure than the known error says.", "At Sc1, Sc2, Fe, Ga1 and Ga2, a coarser mesh of k-points may change the gradient by up to a quarter, or by 0.04 × 10²¹ V/m² where it is small."]}, "run_times": {"this_property": ["r²SCAN single point with electric field gradients (16 atoms, 768 k-points, spin-polarised): 2.5 min on 16 vCPUs (Intel Xeon).", "r²SCAN single point with electric field gradients on a coarser k-mesh as a check (16 atoms, 384 k-points, spin-polarised): 2.1 min on 16 vCPUs (Intel Xeon).", "r²SCAN single point (16 atoms, 384 k-points, spin-polarised): 2.4 min on 16 vCPUs (Intel Xeon).", "Together these used 1.9 vCPU-hours."]}}